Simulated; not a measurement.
{"material": "amorphous Zr₉₄Hf₆ oxide", "nominal_atomic_percent": {"Hf": 2.0, "O": 66.67, "Zr": 31.33}, "how_its_cells_were_made": "The learned potential PET-MAD-S 1.6 cooled 6 melts of about 99 atoms (starting temperature 3500 to 4400 K) at 81 to 230 K/ps, with its pressure corrected to DFT's, to 45% of their starting temperature, and then to 300 K in a few ps. VASP, in r²SCAN+rVV10 without spin, then relaxed each glass's atoms and volume at 0 K. Springs kept the hot anions from pairing. So fast a quench leaves more disorder than a real glass has, and the composition may really crystallise or unmix.", "cell": "Number 1 of 6. One cell's values scatter about the glass's.", "atoms_in_the_cell": {"Hf": 2, "O": 66, "Zr": 31}, "structure": {"method": "A learned potential's quench, last relaxed in r²SCAN+rVV10 by our DFT code.", "cubic_cell_side_angstrom": 10.564, "positions_angstrom": {"Hf": [[0.58, 9.51, 4.95], [7.59, 3.14, 2.3]], "O": [[8.83, 1.96, 6.94], [0.78, 0.13, 9.41], [7.24, 4.37, 3.95], [4.01, 6.43, 1.81], [9.73, 5.0, 4.52], [1.91, 0.04, 3.82], [7.58, 7.32, 8.39], [1.69, 4.64, 6.29], [3.96, 8.68, 3.05], [4.78, 1.61, 3.12], [3.38, 3.58, 0.59], [9.81, 7.77, 4.84], [1.73, 7.03, 7.16], [3.49, 10.38, 8.76], [2.07, 2.88, 3.37], [7.46, 4.05, 6.34], [8.23, 1.48, 1.39], [4.47, 8.44, 0.11], [9.31, 5.31, 9.38], [9.64, 10.04, 6.19], [3.48, 1.34, 5.59], [3.93, 9.34, 5.78], [6.57, 10.04, 9.19], [3.52, 3.47, 8.7], [4.38, 4.66, 3.8], [7.14, 3.29, 8.93], [4.11, 3.73, 6.29], [9.74, 7.56, 0.0], [1.51, 8.15, 1.4], [4.72, 7.96, 7.72], [1.83, 2.05, 7.44], [1.79, 7.87, 4.7], [2.02, 8.01, 9.44], [4.1, 6.37, 5.76], [1.22, 5.19, 0.85], [5.69, 7.04, 3.99], [7.93, 8.4, 2.93], [0.28, 1.89, 5.27], [7.11, 9.3, 6.65], [5.86, 3.43, 1.3], [8.89, 4.3, 1.37], [9.72, 6.19, 7.03], [10.55, 2.55, 9.24], [0.61, 0.04, 1.36], [6.14, 10.05, 1.6], [1.64, 5.6, 3.62], [6.99, 6.15, 2.08], [8.89, 0.46, 8.98], [6.06, 9.82, 4.21], [0.64, 2.62, 1.16], [3.35, 0.48, 0.86], [9.86, 8.56, 8.27], [8.91, 9.79, 0.83], [6.66, 5.44, 9.98], [1.48, 10.05, 6.7], [9.83, 10.22, 3.41], [5.61, 5.37, 7.64], [5.27, 1.75, 9.48], [7.02, 7.86, 0.26], [1.69, 5.3, 9.02], [9.74, 2.87, 3.23], [9.69, 6.52, 2.34], [7.32, 6.73, 5.75], [5.74, 1.34, 6.87], [7.65, 1.74, 4.0], [4.1, 5.86, 9.61]], "Zr": [[0.64, 1.4, 2.95], [7.74, 5.13, 8.03], [5.77, 7.97, 2.08], [3.42, 6.78, 3.79], [7.64, 10.48, 2.96], [5.26, 3.85, 9.93], [8.07, 6.4, 3.8], [4.05, 10.55, 4.06], [1.62, 3.54, 10.0], [2.84, 8.81, 7.48], [5.68, 8.32, 5.75], [8.72, 8.19, 6.6], [0.04, 0.92, 7.51], [0.15, 6.73, 8.75], [4.02, 3.26, 2.47], [10.11, 8.56, 1.89], [5.66, 7.22, 9.31], [9.91, 1.21, 0.08], [3.92, 1.62, 7.66], [0.67, 6.22, 5.42], [2.65, 6.61, 0.37], [0.18, 4.58, 2.52], [8.8, 2.96, 5.16], [5.65, 4.86, 5.46], [5.07, 10.51, 10.52], [2.13, 2.81, 5.51], [8.33, 9.05, 9.61], [8.34, 6.09, 0.53], [2.05, 9.8, 0.07], [7.15, 1.4, 8.16], [3.33, 5.31, 7.52]]}}, "density": {"method": "The volume that VASP's r²SCAN+rVV10 gave after the learned potential's quench.", "known_error": "It was 4% from the measured density (root mean square) in 45 oxide glasses and dense films.", "g_per_cm3": 5.97}, "thermal_conductivity": {"method": "Calculated by the harmonic theory of Allen and Feldman, in r²SCAN+rVV10 without spin, by our plane-wave PAW DFT code. That relaxed the cell's atoms again at its volume, to 0.003 eV/Å, and found its force constants by perturbation theory, at 500 eV and Γ. They were interpolated to 4×4×4 wavevectors, with the long-ranged forces of the Born charges. A mode's diffusivity sums its couplings to the others by the heat flux, and we gave that sum's delta function a Gaussian's standard deviation of 1.2 meV, which is four spacings of the lower half of the modes. The modes have Bose–Einstein statistics, and the structure is frozen at every temperature. Anharmonicity, the long free paths of sound waves, any electrons' heat and a film's interfaces are left out.", "known_error": "It usually reads low, and it failed its check on films. For about 55 bulk oxide glasses at room temperature, it gave a median 0.8 of the measured value, and 0.65 to 1.1 for eight in ten. About a quarter of those were measured as diffusivities, which we multiplied by our own heat capacities. For 19 oxide and nitride films the median was 0.8 too, but that range was 0.5 to 1.6, and it predicted the changes between one laboratory's films no better than assuming none. In–Zn and In–Ga–Zn oxides read 0.45 to 0.75, and no oxide of Hf or Zr could be checked. Other temperatures are nearly unchecked, and the cold values can be much lower still, as Si₃N₄'s was at 100 K.", "at_300_k_w_per_m_k": 1.1, "along_x_y_and_z_at_300_k_w_per_m_k": [1.07, 1.05, 1.18], "by_temperature_w_per_m_k": {"100 K": 0.507, "150 K": 0.738, "200 K": 0.904, "250 K": 1.02, "300 K": 1.1, "400 K": 1.2, "500 K": 1.25, "600 K": 1.28}}, "dielectric_response": {"method": "Perturbation theory in r²SCAN+rVV10 by our DFT code, on a shifted 2×2×2 mesh, with the ions' part from the harmonic modes at Γ. One soft mode can dominate that part in a cell.", "known_error": "These weren't themselves checked against measurements. In 356 oxide cells both constants were a median 2% above those of a method in VASP, whose static constant erred by about 25% against measured oxides. That one was 1.6 to 1.8 times too high for five of nine films with much La or Zr, and only 0.4 to 0.6 of the four highest measured constants, those of Nb₂O₅, SrTa₂O₆, LaLuO₃ and a bismuth borate.", "electronic_dielectric_constant": 4.93, "static_dielectric_constant": 25.8, "mean_born_charges_e": {"Hf": 5.01, "O": -2.59, "Zr": 5.19}}, "notes_on_the_results": {"remarks": ["1 of the 6 melts showed Bragg peaks at first, and ended amorphous only when cooled again, faster."]}, "run_times": ["r²SCAN+rVV10 relaxation, perturbation theory with a field and Allen–Feldman sums in our DFT code (99 atoms): 600 s on 16 vCPUs (AMD EPYC)."]}